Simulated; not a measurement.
{"formula": "KNaMoF6", "space_group": "P-31c", "property": "effective masses", "method": {"name": "r²SCAN+U without spin–orbit coupling or phonons, as the bare bands' conductivity masses, averaged over each edge's carriers at 300 K", "program": "The DFT code and BoltzTraP2 26.3.1"}, "notes": ["A carrier's mass is the harmonic mean over directions.", "The distance to the next band is the least at one k-point, among the states within 0.1 eV of the edge.", "A density-of-states mass is that of one band with both spins which would hold as many carriers.", "The moments are held in their order, which a real crystal may have lost at 300 K. Another order, even of nearly the same energy, can halve or double a heavy mass.", "Values are capped at 50 mₑ. A heavier mass is only rough, and the interpolation's noise can make it far too light.", "These masses can depend strongly on the U, and with the same U two codes differed by a quarter in one of our tests. Real carriers in such a crystal may hop as small polarons, which are left out.", "The remaining notes are on the crystal's structure and ground state.", "The gap in r²SCAN+U may be too narrow, but a U on Mo or W can also open a gap in a crystal that is really a metal.", "r²SCAN+U can choose the wrong magnetic order, or give one to a crystal that really has none."], "caution": "Some of these results are doubtful; see the notes after them.", "values": {"electron_mass_mₑ": 41, "electron_masses_by_direction_mₑ": {"in the ab plane": 44, "along c": 37}, "electron_density_of_states_mass_mₑ": 11, "effective_density_of_conduction_states_at_300_K_per_cm3": 8.8e+20, "conduction_bottom_at": "Γ", "distance_to_the_next_conduction_band_of_its_spin_eV": 0.0, "distance_to_the_conduction_bottom_of_the_other_spin_eV": 1.07, "hole_mass_mₑ": "over 50", "hole_masses_by_direction_mₑ": {"in the ab plane": "over 50", "along c": "over 50"}, "hole_density_of_states_mass_mₑ": 25, "effective_density_of_valence_states_at_300_K_per_cm3": 3.2e+21, "valence_top_at": "M", "distance_to_the_next_valence_band_of_its_spin_eV": 0.0, "distance_to_the_valence_top_of_the_other_spin_eV": "over 3"}, "structure": {"cell": {"a": 5.704, "c": 10.977}, "sites": [["K", "2b", 0, 0, 0], ["Na", "2c", "1/3", "2/3", 0.25], ["Mo", "2d", "2/3", "1/3", 0.25], ["F", "12i", 0.0441, 0.3888, 0.6479]], "relaxed_in": "r²SCAN+U (U = 2.7 eV on Mo)", "starting_structure": "a calculated one from the Alexandria database"}, "ground_state": {"method": "r²SCAN+U", "program": "dft", "energy_above_hull_meV_per_atom": 22, "magnetic_order": "ferromagnetic", "kind_of_order_is_decided_in_this_method": false}, "notes_on_the_results": {"notes": ["The valence band comes within 0.02 eV of its top at Γ too.", "Holes, whose edge lies at M: 67 mₑ in the ab plane and 96 along c, with a harmonic mean of 74. Their band comes within 0.02 eV of that edge at Γ, where the gap counts as direct. Their density-of-states mass, that of one band with both spins which would hold as many carriers as all their valleys do, is 25.3 mₑ. At the edge's own wavevector, the next band of its spin lies 0.04 eV lower. Among the states within 0.1 eV of the edge, that vertical distance falls to zero. The other spin's edge lies about 3.08 eV lower.", "A check of the slopes at some points suggests that the interpolation makes the holes about 10% too heavy.", "The remaining notes are on the crystal's structure and ground state.", "The magnetic order is undecided, since the lowest states are too close to rank with confidence."], "on_the_method": {"known_error": "We have no test on magnets or on bands as narrow as its electrons' and holes', whose masses depend strongly on the functional and the U, and whose real carriers often hop as small polarons."}}, "run_times": {"this_property": ["r²SCAN+U single point with band energies, 5 runs (18 atoms, 196 k-points, spin-polarised): from 18 s (bands at 32 k-points) to 68 s (bands at 320 k-points) on 16 vCPUs (Intel Xeon), summing to 2.9 min.", "BoltzTraP2, band interpolation and Boltzmann transport (18 atoms, 6 bands, 35 irreducible k-points): 4 s on 4 vCPUs (AMD EPYC).", "Together these used 47 vCPU-minutes."]}}